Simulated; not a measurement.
{"formula": "Cs3LaNp2Se6", "space_group": "C2/m", "property": "relaxed structure and formation energy", "method": {"name": "r²SCAN+rVV10", "program": "dft", "known_error": "On compounds of Pa to Cm in our tests, with or without rVV10, it missed over 50 measured formation enthalpies by 0.07 to 0.08 eV per atom and 147 volumes by 2.2% on average."}, "notes": ["A learned potential took the relaxation's first steps, and DFT finished it. No distortion of lower symmetry was looked for, except any that an order of spins or orbitals brings, so the crystal may be unstable against one.", "The values with spin–orbit coupling rest on a further run, with no atom moved and the spins started along c. All the others leave it out. With Pa to Cm we haven't tested the coupling's effect on the formation energy against measurement, and it can differ much between functionals and between programs.", "The hull is built from a list of measured and predicted phases of these elements, in the same method. Most of those were relaxed by a learned potential and then loosely by DFT, which in a few left the potential's cell as it was.", "In our tests the cohesive energies of Th to Cm missed by up to 1 eV per atom.", "A label such as Cs1 counts that element's sites, in the structure's order.", "The formation energy is relative to bcc Cs, double hcp La, α-Np and trigonal Se.", "Our list of phases has no other structure of this formula, so none was compared.", "A partly filled 5f shell has several states in r²SCAN, and a calculation can end in one that is up to 0.1 eV per atom above the lowest, with another gap and another ranking of the magnetic orders.", "The moments on neptunium are the spins alone, without the orbital moment, which opposes the spin and is usually as large or larger. The real moments on neptunium, and their order, may be quite different, or they may vanish.", "Neptunium has no stable isotope, so this crystal is radioactive.", "With spin–orbit coupling a gap in r²SCAN+rVV10 is usually too narrow, so it needn't be nearer the real one than the gap without.", "r²SCAN+rVV10 can choose the wrong magnetic order, or give one to a crystal that really has none."], "caution": "Some of these results are doubtful; see the notes after them.", "values": {"formation_energy_eV_per_atom": -1.899, "energy_above_hull_meV_per_atom": 1, "cohesive_energy_eV_per_atom": 4.62, "band_gap_eV": 0.77, "gap_is_direct": false, "least_direct_gap_eV": 1.0, "density_g_per_cm3": 5.95, "volume_Å3_per_atom": 34.57, "magnetic_order": "ferromagnetic", "kind_of_order_is_decided_in_this_method": false, "net_moment_μB_per_formula_unit": 8.0, "formation_energy_with_spin_orbit_eV_per_atom": -1.865, "band_gap_with_spin_orbit_eV": 0.56, "dimensions_of_bonding": 3, "is_polar": false, "nearest_neighbours_Å": {"Np–Se": 2.97, "La–Se": 3.02, "Cs–Se": 3.58}, "neighbours": {"Cs1": "6 Se (2 at 3.58 and 4 at 3.62 Å)", "Cs2": "6 Se (2 at 3.59, 2 at 3.61 and 2 at 3.62 Å)", "La": "6 Se at 3.02 Å [LaSe₆ octahedron, angles 85 to 95°]", "Np": "6 Se at 2.97 Å [NpSe₆ octahedron, angles 85 to 94°]", "Se1": "2 Np at 2.97 Å, 1 La at 3.02 Å and 3 Cs (1 at 3.58 and 2 at 3.61 Å)", "Se2": "2 Np at 2.97 Å, 1 La at 3.02 Å and 3 Cs (1 at 3.59 and 2 at 3.62 Å)"}, "lowest_mixture_of_other_formulas": [{"formula": "CsNpSe2", "space_group": "P6_3/mmc", "share_of_atoms": 0.667, "formation_energy_eV_per_atom": -1.803, "structure_is_from": "Alexandria"}, {"formula": "CsLaSe2", "space_group": "R-3m", "share_of_atoms": 0.333, "formation_energy_eV_per_atom": -2.095, "structure_is_by_analogy": true}], "energy_above_that_mixture_meV_per_atom": 1}, "structure": {"cell": {"a": 7.595, "b": 13.156, "c": 8.681, "beta": 106.96}, "sites": [["Cs", "2a", 0, 0, 0], ["Cs", "4g", 0, 0.3347, 0], ["La", "2d", 0, 0.5, 0.5], ["Np", "4h", 0, 0.1668, 0.5], ["Se", "4i", 0.2248, 0, 0.6902], ["Se", "8j", 0.233, 0.3307, 0.6909]], "relaxed_in": "r²SCAN+rVV10", "before_relaxation": {"source": "a calculated one from the Alexandria database", "space_group": "C2/m", "cell": {"a": 7.609, "b": 13.179, "c": 8.75, "beta": 106.85}, "sites": [["Cs", "2a", 0, 0, 0], ["Cs", "4g", 0, 0.3354, 0], ["La", "2d", 0, 0.5, 0.5], ["Np", "4h", 0, 0.1668, 0.5], ["Se", "4i", 0.2195, 0, 0.6866], ["Se", "8j", 0.2339, 0.3287, 0.6875]]}}, "notes_on_the_results": {"notes": ["Through its 6 Se, La shares edges with 6 Np. Through its 6 Se, Np shares edges with 3 La and 3 Np. That count leaves out Cs.", "The magnetic order is undecided, since the lowest states are too close to rank with confidence.", "The gap depends on the order: in r²SCAN+rVV10 and on the same k-points, another state, with opposed spins and no net moment, has a gap that is 0.12 eV wider.", "The band gap is indirect, from Γ to the zone-boundary point k = (0, 1, 0). Both edges of the gap belong to the majority spin. The least direct gap within one spin lies at the zone-boundary point k = (0, 1, 0). r²SCAN puts the filled 5f levels of neptunium too high and the empty ones too low, so the real gap may be much wider than r²SCAN's. Here k is in the reciprocal axes of the conventional cell."]}, "run_times": {"relaxation_and_ground_state": ["The learned potential PET-OMat, first guess at the structure, which DFT may not use (12 atoms): 12 s on 4 vCPUs (AMD EPYC).", "r²SCAN+rVV10 single point (12 atoms, 3×3×3 k-mesh, spin-polarised): 2.1 min on 4 vCPUs (Intel Xeon).", "r²SCAN+rVV10 single point, 18 runs (spin-polarised): from 30 s (12 atoms, 48 k-points, light settings) to 5.5 min (24 atoms, 60 k-points) on 16 vCPUs, summing to 34 min.", "r²SCAN+rVV10 relaxation, 3 runs (spin-polarised): from 97 s (12 atoms, 48 k-points, 4 steps) to 34 min (24 atoms, 12 k-points, 7 steps) on 16 vCPUs (Intel Xeon), summing to 40 min.", "r²SCAN+rVV10 relaxation, with its SCF unconverged (24 atoms, 12 k-points, spin-polarised, 3 steps): 6.4 min on 16 vCPUs (Intel Xeon).", "r²SCAN+rVV10 single point with band energies, 3 runs (12 atoms, spin-polarised): from 16 s (30 k-points, bands at 11 k-points) to 1.8 min (120 k-points, bands at 47 k-points) on 16 vCPUs, summing to 2.7 min.", "r²SCAN+rVV10+SOC single point with band energies, 2 runs (12 atoms, 30 k-points): 8.8 min (with a search for the band edges over many further k-points) and 16 min (bands at 11 k-points) on 16 vCPUs.", "Together these used 29 vCPU-hours."]}}